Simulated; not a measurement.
{"formula": "Mn3SnO6", "space_group": "Pc", "property": "Bader charges", "method": {"name": "r²SCAN+U (U = 1.7 eV on Mn), with Bader's analysis of the density", "program": "our DFT code", "known_error": "In our tests on over 100 crystals, our DFT code's and VASP's mean charges of an element differed by 0.01 e in the median, and by about 0.3 e at most, in perchlorates, where our DFT code's match a calculation with all the electrons."}, "notes": ["Sites are numbered by element in the order of the structure's list, and are given only where an element's atoms differ by 0.05 e or more.", "A Bader charge is not an oxidation state: in a salt it's usually smaller, and in an alloy it also counts how the atoms share the space.", "Our own script averages the atoms' charges, and gives any maximum of the density on a bond between two like atoms of a non-metal or metalloid to those atoms.", "The values leave out spin–orbit coupling.", "The remaining notes are on the crystal's structure and ground state.", "In our tests on oxides, the gap in r²SCAN with a U missed measured ones by 0.5 eV on average, and was about as often too wide as too narrow.", "r²SCAN+U can choose the wrong magnetic order, or give one to a crystal that really has none.", "With a U, an order of the d orbitals can distort a crystal far more than it really does."], "values": {"mean_charges_e": {"Mn": 1.73, "Sn": 2.55, "O": -1.29}, "charges_of_unlike_sites_e": {"Mn1": 1.8, "Mn2": 1.83, "Mn3": 1.56}, "mean_basin_volumes_Å3": {"Mn": 8.9, "Sn": 9.8, "O": 12.1}}, "structure": {"cell": {"a": 5.076, "b": 5.232, "c": 9.574, "beta": 120.86}, "sites": [["Mn", "2a", 0, 0.1839, 0], ["Mn", "2a", 0.209, 0.2457, 0.718], ["Mn", "2a", 0.4184, 0.3036, 0.4525], ["Sn", "2a", 0.7062, 0.2587, 0.2128], ["O", "2a", 0.0905, 0.0678, 0.2612], ["O", "2a", 0.3059, 0.4593, 0.1356], ["O", "2a", 0.3813, 0.0362, 0.607], ["O", "2a", 0.6389, 0.3395, 0.9802], ["O", "2a", 0.7831, 0.1407, 0.435], ["O", "2a", 0.9907, 0.4249, 0.8025]], "relaxed_in": "r²SCAN+U (U = 1.7 eV on Mn)", "starting_structure": "a calculated one from the Alexandria database"}, "ground_state": {"method": "r²SCAN+U", "program": "our DFT code", "energy_above_hull_meV_per_atom": 87, "magnetic_order": "antiferromagnetic"}, "notes_on_the_results": {"notes": ["The remaining notes are on the crystal's structure and ground state.", "The crystal's relaxation began in space group P2_1/c with 20 atoms in the primitive cell, and didn't keep that symmetry.", "Against the structure on which the magnetic orders were first compared, the lowest one's relaxation shifts atoms by up to 0.18 Å."]}, "run_times": {"this_property": ["Our DFT code, r²SCAN+U single point with Bader charges (20 atoms, 200 k-points, spin-polarised): 73 s on 16 vCPUs (AMD EPYC)."]}}